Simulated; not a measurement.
{"formula": "Ca3MoN3", "space_group": "P6_3/m", "property": "orbital make-up of the electronic states", "method": {"name": "r²SCAN, with Löwdin's projections of the states", "program": "our DFT code", "known_error": "In our tests on 61 crystals, our DFT code and VASP agreed within 0.05 eV on a centre and 1 point on a share nine times in ten, but another choice of orbitals often changes a share by 10 to 60% of itself, and typically moves a centre by 0.1 eV, or by 0.3 for an early metal's d and 0.7 for a metal's p."}, "notes": ["Our DFT code projects the states on free atoms' orbitals, made orthogonal by Löwdin's method, and our own script averages over energy, so counts and shares are approximate.", "A shell's centre is the mean energy of the middle 80% of its filled states, over all its element's atoms, and its marks are the means around their 10% and 90% points. Its count includes its share of the bonds, so a formally empty shell has one too.", "What a shell has below the lowest energy that is counted, as in the 2s bands of N, O and F, is left out, so its count can be short.", "Energies are from the Fermi level, and states are counted down to −12 eV. A shell may have gaps between its marks, so its centre is a mean and needn't be a level. Weight in a distant band can pull a mark far out, and the centre too.", "Densities of states are of both spins, and are converged to about 5%, except beside narrow peaks and in dips. Those at the Fermi level are averaged over about 0.1 eV, so beside a steep edge they take in its tail.", "The rest of the states lies in shells that aren't named, such as most elements' outer s, or in no orbital, as between the atoms. Most metals' empty p shells aren't projected on, so their neighbours' counts and shares take in part of that weight.", "The empty d shell of Ca is projected on for the shares, and not for the counts.", "The d shell of Ca is wide enough to take in part of the neighbours' states, so its weight at the Fermi level can be too high.", "The remaining notes are on the crystal's structure and ground state.", "r²SCAN can give a metal moments that are too large, or that the real one lacks, and can choose the wrong order."], "caution": "The crystal's structure or ground state is in some doubt; see the notes after the results.", "structure": {"cell": {"a": 7.502, "c": 5.055}, "sites": [["Ca", "6h", 0.3453, 0.1072, 0.25], ["Mo", "2c", "1/3", "2/3", 0.25], ["N", "6h", 0.1231, 0.7291, 0.25]], "relaxed_in": "r²SCAN", "starting_structure": "a calculated one from the Materials Project"}, "values": {"filled_shells": {"Mo 4d": {"electrons_per_atom": 4.4, "centre_eV": -4.51, "lower_mark_eV": -5.9, "upper_mark_eV": -1.8}, "N 2p": {"electrons_per_atom": 4.4, "centre_eV": -4.27, "lower_mark_eV": -5.7, "upper_mark_eV": -3.1}}, "states_at_the_fermi_level_per_eV_per_atom": 0.3, "mean_states_per_eV_per_atom_in_ranges_from_the_fermi_level": {"−1.5 to 0 eV": 0.096, "−0.3 to 0 eV": 0.22, "0 to 0.3 eV": 0.64, "0 to 1.5 eV": 0.55}, "shares_at_the_fermi_level_percent": {"Ca 3d": 39, "Mo 4d": 31, "N 2p": 16, "the rest": 14}, "states_at_the_fermi_level_per_eV_per_atom_of_its_element": {"Ca 3d": 0.28, "Mo 4d": 0.66, "N 2p": 0.11}}, "ground_state": {"method": "r²SCAN", "program": "our DFT code", "energy_above_hull_meV_per_atom": 66, "magnetic_order": "ferromagnetic", "kind_of_order_is_decided_in_this_method": false}, "notes_on_the_results": {"notes": ["Within 1.5 eV of the Fermi level the density of states, per eV and atom and averaged over about 0.1 eV, is highest (1.04) at +0.40 eV. It stays above half of that from +0.12 to +0.72 eV. Unaveraged, it is under 0.002, as in a gap or a very light band, from about −1.78 to −0.93 eV.", "The remaining notes are on the crystal's structure and ground state.", "The crystal lies 66 meV per atom above another structure of this formula, one built by analogy with a form of Ca₃CrN₃, in space group Cmcm.", "The magnetic order is undecided, since no order with opposed spins was tried."]}, "run_times": {"this_property": ["Our DFT code, r²SCAN single point with density of states, 2 runs (14 atoms, 252 k-points, 1,300-point k-mesh for the density of states, spin-polarised): 34 to 35 s each on 16 vCPUs (AMD EPYC).", "Of these, the runs added for the analysis of the shells (methods run: r²SCAN) used 9.1 vCPU-minutes.", "Of these, the runs added for the analysis of the Fermi level (methods run: r²SCAN) used 9.3 vCPU-minutes.", "A calculation may also rest on runs that weren't added for it."]}}